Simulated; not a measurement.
{"series": "Knocking Ga off bare GaAs(110), from atom 48", "what_changes": "the kick's angle from the normal, at one azimuth", "about": "These values are gathered from the members' own records, and the series may have further members that aren't given here. A pair of members is compared in the methods that have both. The methods disagree on it if two put it in opposite orders, each by more than any stated margin, and it's otherwise too close to tell if one is within that margin. Signs are counted likewise. A percentage is null where the mean size is within the margin. Agreement between methods doesn't show that they're right.", "quantities": [{"quantity": "the least kick that takes it off, in eV", "methods_and_checks": ["Molecular dynamics in r²SCAN in VASP, on few k-points, with each threshold found to within 3%. Where surfaces are compared, each has one site, chosen for its few bonds to the host, and beside a foreign atom if any is. It needn't be the easiest site. A group's atoms all get the same velocity, and the threshold for a recoil of just one of them could be quite different. A sample was searched again in other functionals. Three thresholds in r²SCAN were checked against electron-beam damage. A threshold's largest part is the energy to free an atom, which was checked by 24 elements' cohesive energies, without zero-point or spin–orbit terms. In r²SCAN those are a mean of 0.36 eV (6%) off, and the differences between elements 0.51 eV (25%), of which 94% have the right sign. The three thresholds meet the marks that were set beforehand, and those differences miss theirs, of 20%. Neither check has a surface of this sort, so it's unchecked."], "members": [{"member": "0°", "r²SCAN": 6.27}, {"member": "25°", "note": "It probably has to squeeze past another atom.", "r²SCAN": 6.4}, {"member": "50°", "note": "It probably has to squeeze past another atom. After a weaker kick it comes back while moving fast sideways, and might then bounce off.", "r²SCAN": 11.6}]}, {"quantity": "the frozen removal energy, in eV", "methods_and_checks": ["In VASP, on few k-points. The energy to take the kicked atoms far away with every atom frozen, theirs and the slab's, as single points on the r²SCAN structure. The slab and the free atoms are each neutral, and each the lowest that a few starting spins led to. The other methods start from r²SCAN's electronic states, and only rVV10 has long-range dispersion. Nothing relaxes, so it's more than a desorption energy. It can't be measured."], "members": [{"member": "0°", "r²SCAN": 5.77, "r²SCAN+rVV10": 5.96, "PBEsol": 5.97, "RPBE": 4.84, "HSE06": 5.75}, {"member": "25°", "r²SCAN": 5.77, "r²SCAN+rVV10": 5.96, "PBEsol": 5.97, "RPBE": 4.84, "HSE06": 5.75}, {"member": "50°", "r²SCAN": 5.77, "r²SCAN+rVV10": 5.96, "PBEsol": 5.97, "RPBE": 4.84, "HSE06": 5.75}], "agreement": {"margin": 0.1, "all methods": {"on_each_member's_sign": {"agree": 3, "disagree": 0}, "on_each_pair's_order": {"agree": 0, "disagree": 0, "too_close_to_tell": 3}}, "r²SCAN+rVV10 against r²SCAN": {"on_each_member's_sign": {"agree": 3, "disagree": 0}, "on_each_pair's_order": {"agree": 0, "disagree": 0, "too_close_to_tell": 3}, "mean_difference": 0.19, "mean_absolute_difference_as_percent_of_the_mean_size": 3.3, "mean_absolute_difference_in_changes_between_members_as_percent_of_their_mean_size": null}, "PBEsol against r²SCAN": {"on_each_member's_sign": {"agree": 3, "disagree": 0}, "on_each_pair's_order": {"agree": 0, "disagree": 0, "too_close_to_tell": 3}, "mean_difference": 0.2, "mean_absolute_difference_as_percent_of_the_mean_size": 3.5, "mean_absolute_difference_in_changes_between_members_as_percent_of_their_mean_size": null}, "RPBE against r²SCAN": {"on_each_member's_sign": {"agree": 3, "disagree": 0}, "on_each_pair's_order": {"agree": 0, "disagree": 0, "too_close_to_tell": 3}, "mean_difference": -0.93, "mean_absolute_difference_as_percent_of_the_mean_size": 16.1, "mean_absolute_difference_in_changes_between_members_as_percent_of_their_mean_size": null}, "HSE06 against r²SCAN": {"on_each_member's_sign": {"agree": 3, "disagree": 0}, "on_each_pair's_order": {"agree": 0, "disagree": 0, "too_close_to_tell": 3}, "mean_difference": -0.02, "mean_absolute_difference_as_percent_of_the_mean_size": 0.3, "mean_absolute_difference_in_changes_between_members_as_percent_of_their_mean_size": null}}}]}